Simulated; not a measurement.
{"formula": "CeNiNpO6", "space_group": "P-31c", "property": "orbital make-up of the electronic states", "method": {"name": "r²SCAN+U (U = 1 eV on Ce, 2.4 eV on Ni and 1 eV on Np), with Löwdin's projections of the states", "program": "dft", "known_error": "We haven't tested it with a U on an f shell, and without a U another choice of orbitals often changes a share by 10 to 60% of itself, and typically moves a centre by 0.1 eV, or by 0.3 for an early metal's d and 0.7 for a metal's p."}, "notes": ["The DFT code projects the states on free atoms' orbitals, made orthogonal by Löwdin's method, and our own script averages over energy, so counts and shares are approximate.", "A shell's centre is the mean energy of the middle 80% of its filled states, over all its element's atoms, and its marks are the means around their 10% and 90% points. Its count includes its share of the bonds, so a formally empty shell has one too.", "What a shell has below the lowest energy that is counted, as in the 2s bands of N, O and F, is left out, so its count can be short.", "Energies are from the valence-band top, and states are counted down to −12 eV. A shell may have gaps between its marks, so its centre is a mean and needn't be a level. Weight in a distant band can pull a mark far out, and the centre too.", "The U lowers the filled states of the shell that it acts on and raises the empty ones, so these figures depend on its size.", "In reality the 5f states of Np are much changed by spin–orbit coupling and by correlation, which are left out, so their figures are only a rough guide.", "The shares of the highest filled and the lowest empty state are means over any states that are degenerate with them. Those within 0.3 eV can differ, since a flatter band nearby can outweigh that state.", "The rest of the states lies in shells that aren't named, such as most elements' outer s, or in no orbital, as between the atoms. Most metals' empty p shells aren't projected on, so their neighbours' counts and shares take in part of that weight.", "The d shells of Ce and Np are wide enough to take in part of the neighbours' states, so their weight in the filled states can be too high.", "These states are calculated without spin–orbit coupling, which would split Ce 4f.", "The remaining notes are on the crystal's structure and ground state.", "The ground state's moments on neptunium are the spins alone, without the orbital moments that spin–orbit coupling brings. The real moments on neptunium, and their order, may be quite different, or they may vanish.", "In our tests on oxides, the gap in r²SCAN with a U missed measured ones by 0.5 eV on average, and was about as often too wide as too narrow.", "With spin–orbit coupling a gap in r²SCAN+U is usually too narrow, so it needn't be nearer the real one than the gap without.", "r²SCAN+U can choose the wrong magnetic order, or give one to a crystal that really has none."], "caution": "The crystal's structure or ground state is in some doubt; see the notes after the results.", "values": {"filled_shells": {"Ce 5d": {"electrons_per_atom": 1.3, "centre_eV": -3.07, "lower_mark_eV": -4.6, "upper_mark_eV": -1.0}, "Ce 4f": {"electrons_per_atom": 0.8, "centre_eV": -1.54, "lower_mark_eV": -3.2, "upper_mark_eV": -0.3}, "Ni 3d": {"electrons_per_atom": 8.2, "centre_eV": -2.61, "lower_mark_eV": -4.9, "upper_mark_eV": -0.7}, "Np 6d": {"electrons_per_atom": 1.6, "centre_eV": -3.67, "lower_mark_eV": -4.8, "upper_mark_eV": -1.9}, "Np 5f": {"electrons_per_atom": 3.5, "centre_eV": -1.56, "lower_mark_eV": -3.3, "upper_mark_eV": -0.5}, "O 2p": {"electrons_per_atom": 4.6, "centre_eV": -2.37, "lower_mark_eV": -4.3, "upper_mark_eV": -0.6}}, "shares_within_0.3_eV_of_the_valence_band_top_percent": {"O 2p": 69, "Ni 3d": 17, "Ce 4f": 6, "Np 5f": 2, "Ce 5d": 1, "the rest": 5}, "shares_within_0.3_eV_of_the_conduction_band_bottom_percent": {"Ce 4f": 93, "Np 5f": 4, "O 2p": 2, "the rest": 1}, "shares_of_the_highest_filled_state_percent": {"O 2p": 71, "Ni 3d": 15, "Ce 4f": 7, "Np 5f": 1, "the rest": 5}, "shares_of_the_lowest_empty_state_percent": {"Ce 4f": 99}, "other_spins_edge_below_the_valence_band_top_eV": 0.22, "other_spins_edge_above_the_conduction_band_bottom_eV": 0.05, "top_and_bottom_have_opposite_spins": false}, "structure": {"cell": {"a": 5.268, "c": 10.033}, "sites": [["Ce", "2b", 0, 0, 0], ["Ni", "2c", "1/3", "2/3", 0.25], ["Np", "2d", "2/3", "1/3", 0.25], ["O", "12i", 0.0012, 0.3464, 0.6362]], "relaxed_in": "r²SCAN+U (U = 1 eV on Ce, 2.4 eV on Ni and 1 eV on Np)", "starting_structure": "a calculated one from the Alexandria database"}, "ground_state": {"method": "r²SCAN+U", "program": "dft", "energy_above_hull_meV_per_atom": 54, "magnetic_order": "ferrimagnetic", "kind_of_order_is_decided_in_this_method": false}, "notes_on_the_results": {"notes": ["The remaining notes are on the crystal's structure and ground state.", "The magnetic order is undecided, since the lowest states are too close to rank with confidence.", "The gap depends on the order: in r²SCAN+U and on the same k-points, another state, with opposed spins and no net moment, has a gap that is 0.05 eV wider.", "The electrons with a U may settle in several states, and this is the lowest that a search found in this cell."]}, "run_times": {"this_property": ["r²SCAN+U single point with density of states (18 atoms, 108 k-points, 864-point k-mesh for the density of states, spin-polarised): 2.1 min on 16 vCPUs (Intel Xeon)."]}}